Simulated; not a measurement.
{"formula": "La5Si2P2", "space_group": "Cmce", "property": "vacancy", "of": {"defect": "La vacancy", "site": ["La", "4a", 0, 0, 0], "charge": 0}, "method": {"name": "r²SCAN+rVV10 supercell, relaxed in a fixed cell", "program": "dft", "known_error": "In 25 pure metals the vacancy's energy was 0.3 eV from the measured one on average and up to 1.1 eV off; no alloy or metallic compound was checked, and of magnetic compounds only two oxides, whose O vacancies were 0.3 and 0.9 eV too high."}, "notes": ["It is in a ferromagnetic supercell of 54 atoms that repeats every 11.3 Å.", "In the compound the chemical potential of La is at most its element's, and wherever it is lower, the vacancy costs less by as much.", "An element's sites are numbered in the order in which the structure lists them."], "caution": "The crystal's structure or ground state is in some doubt; see the notes after the results.", "values": {"formation_energy_with_its_atom_put_in_its_element_eV": 1.61, "the_same_with_no_atom_moved_eV": 2.35, "element_as": "double hcp La (space group P6_3/mmc)", "change_of_net_moment_muB": -0.6}, "structure": {"cell": {"a": 15.098, "b": 7.925, "c": 8.039}, "sites": [["La", "4a", 0, 0, 0], ["La", "16g", 0.1428, 0.1762, 0.3305], ["Si", "8f", 0, 0.1107, 0.6109], ["P", "8d", 0.2, 0, 0]], "relaxed_in": "r²SCAN+rVV10", "starting_structure": "a calculated one from the Alexandria database"}, "ground_state": {"method": "r²SCAN+rVV10", "program": "dft", "energy_above_hull_meV_per_atom": 14, "magnetic_order": "ferromagnetic", "kind_of_order_is_decided_in_this_method": false}, "notes_on_the_results": {"notes": ["Of the sites that DFT relaxed, the cheapest is La1.", "Relaxing moves the nearest atoms: 2 P by 0.16 Å outwards; 4 Si by 0.10 Å outwards on average; 4 La by 0.19 Å inwards.", "A learned potential (PET-OMat) gave DFT its first guesses, and found no other low minimum by pushing the atoms around this vacancy. Also relaxed: La2, 0.88 eV higher (its largest move is La's 0.49 Å). That comparison is only on the relaxation's coarser k-points.", "The remaining notes are on the crystal's structure and ground state.", "The magnetic order is undecided, since the lowest states are too close to rank with confidence. DFT often gives a metal weak moments that the real one lacks, so this one's may not be real."]}, "run_times": {"this_property": ["The learned potential PET-OMat, relaxations of a supercell with a vacancy (53 atoms, 2 defect positions): 22 s on 16 vCPUs (Intel Xeon).", "r²SCAN+rVV10 relaxation in a fixed cell, 4 runs (12 k-points, spin-polarised): from 67 s (54 atoms, 5 steps) to 4.6 min (53 atoms, 6 steps) on 16 vCPUs, summing to 10 min.", "r²SCAN+rVV10 single point, 5 runs (spin-polarised): from 21 s (18 atoms, 36 k-points) to 12 min (53 atoms, 96 k-points) on 16 vCPUs, summing to 20 min.", "Together these used 8.1 vCPU-hours.", "Its runs, timed or not, include those on the perfect crystal, but not any shared ones behind its element's energy."]}}